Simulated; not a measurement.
{"formula": "RuS2", "space_group": "Pa-3", "property": "relaxed structure and ground state", "method": {"name": "r²SCANh", "program": "dft", "in_general": "The crystal is relaxed with density functional theory in a plane-wave PAW code, using r²SCANh, a hybrid of r²SCAN with a tenth of exact exchange, with spin. DFT starts from a learned potential's guess (PET-MAD or PET-OMat) where that lies near the starting structure, and from the starting structure too where the guess goes far. A few collinear magnetic orders are tried wherever a moment survives, and the relaxation keeps the starting symmetry unless such an order lowers it. All this is at 0 K, for perfectly ordered crystals, without zero-point energy, spin–orbit coupling, a Hubbard U or long-range dispersion forces. Here r²SCAN relaxes each crystal first and searches its magnetic orders. r²SCANh then relaxes it again on a coarser k-mesh, and its energy is corrected to the usual mesh by the change that r²SCAN shows between the two. That leaves an error of about 2 meV per atom in an insulator, and up to 20 in a metal. Where both functionals give a crystal no moments and a gap of over 0.15 eV, and r²SCAN shows that the coarser mesh displaces its structure, that is corrected in the same way."}, "values": {"volume_Å3_per_atom": 14.76, "density_g_per_cm3": 6.2, "formation_energy_eV_per_atom": -0.782, "band_gap_eV": 1.69, "least_direct_gap_eV": 2.05, "magnetic_order": "none"}, "structure": {"cell": {"a": 5.616}, "sites": [["Ru", "4a", 0, 0, 0], ["S", "8c", 0.3892, 0.3892, 0.3892]], "relaxed_in": "r²SCANh", "starting_structure": "a measured one from the Crystallography Open Database", "before_relaxation": {"space_group": "Pa-3", "cell": {"a": 5.611}, "sites": [["Ru", "4a", 0, 0, 0], ["S", "8c", 0.3883, 0.3883, 0.3883]]}}, "measured": ["Measured at an unlisted temperature: a = 5.611 Å (Lutz et al., Acta Crystallographica C, 1990; COD 9016356). The relaxed volume is 0.3% larger. In the measured cell, the relaxed fractional coordinates put every atom within 0.01 Å of its measured place."], "notes_on_the_results": {"notes": ["Relaxed RuS₂: space group Pa-3, 12 atoms in the primitive cell, 14.76 Å³ per atom, 6.20 g/cm³", "Neighbours: Ru has 6 S at 2.36 Å [RuS₆ octahedron, angles 86 to 94°]. S has 1 S at 2.16 Å and 3 Ru at 2.36 Å. The shortest Ru–Ru distance is 3.97 Å.", "Formation energy: −0.782 eV per atom, from hcp Ru (space group P6_3/mmc) and orthorhombic S₈ (space group Fddd).", "Magnetism: no moments. No lower state with moments came from a search in r²SCAN, or from a start with high spins in r²SCANh.", "r²SCAN had relaxed the crystal to 14.89 Å³ per atom.", "Band gap (r²SCANh): 1.69 eV, indirect, from a point near k = (0.44, 0, 0) to Γ. The least direct gap is 2.05 eV, at Γ. On this structure r²SCAN's gap is 1.02 eV, and its least direct gap is 1.28 eV. Here k is in the reciprocal axes of the conventional cell."]}, "run_times": {"this_calculation": ["r²SCAN single point, 5 runs (12 atoms): from 2 s (54 k-points) to 12 s (54 k-points, spin-polarised) on 4 vCPUs, summing to 30 s.", "r²SCAN relaxation (12 atoms, 5×5×5 k-mesh, 4 steps): 11 s on 4 vCPUs (AMD EPYC).", "r²SCANh single point, 4 runs (12 atoms, 54 k-points): from 16 s to 62 s (spin-polarised) on 16 vCPUs, summing to 2.8 min.", "PBEsol+U single point (12 atoms, 3×3×3 k-mesh, spin-polarised): 3 s on 4 vCPUs (AMD EPYC).", "r²SCANh relaxation (12 atoms, 54 k-points, 5 steps): 68 s on 16 vCPUs (AMD EPYC).", "r²SCAN single point with band energies, 3 runs (12 atoms, 54 k-points): from 3 s (bands at 21 k-points) to 5 s (bands at 35 k-points) on 4 vCPUs (AMD EPYC), summing to 11 s.", "r²SCANh single point with band energies (12 atoms, 5×5×5 k-mesh, bands at 2 k-points): 36 s on 16 vCPUs (Intel Xeon).", "Together these used 77 vCPU-minutes."]}}